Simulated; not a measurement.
{"formula": "Ba3V2O8", "space_group": "R-3m", "property": "the optical frequencies, with the atoms that move in each", "method": {"name": "lattice dynamics at Γ, starting from the crystal as relaxed in revPBE", "program": "our DFT code", "run_in": "revPBE", "as_run": ["Our DFT code calculated the vibrations at Γ by perturbation theory in revPBE, for the relaxed crystal."], "in_general": "The harmonic frequencies at the zone centre of the primitive cell are calculated in the ground state's own method and magnetic order, for a metal or an insulator. They leave out the longitudinal shift, anharmonicity and the rest of the zone, so they can't show that a crystal is stable. Against 15 or more crystals' measurements, r²SCAN's and HSE06's highest frequency was typically 2 or 3% off, more if soft. Our DFT code gives the force constants, or VASP the forces on displaced atoms, from which our own scripts take them. The scripts impose the crystal's symmetry and the acoustic sum rule, and find the modes."}, "notes": ["Our DFT code calculated the vibrations at Γ by perturbation theory in revPBE, for the relaxed crystal."], "values": {"lowest_optical_vibration_at_Γ_in_cm⁻¹": 32, "highest_vibration_at_Γ_without_the_longitudinal_shift_in_cm⁻¹": 830}, "structure": {"cell": {"a": 5.933, "c": 21.593}, "sites": [["Ba", "3a", 0, 0, 0], ["Ba", "6c", 0, 0, 0.2061], ["V", "6c", 0, 0, 0.4069], ["O", "6c", 0, 0, 0.3276], ["O", "18h", 0.1595, 0.8405, 0.5665]], "relaxed_in": "revPBE", "starting_structure": "a measured one from the Crystallography Open Database"}, "notes_on_the_results": {"notes": ["Optical vibrations at Γ in cm⁻¹, each with the element that has the largest share of its kinetic energy: 32 (×2, 72% Ba), 44 (100% O), 72 (×2, 48% Ba), 82 (×2, 98% Ba), 83 (100% O), 95 (98% Ba), 109 (×2, 57% O), 118 (99% Ba), 132 (36% Ba), 148 (×2, 82% O), 150 (×2, 98% O), 162 (53% V), 308 (×2, 99% O), 331 (×2, 95% O), 339 (×2, 78% O), 358 (78% O), 366 (×2, 80% O), 397 (90% O), 744 (×2, 63% O), 749 (×2, 62% O), 776 (76% O), 799 (69% O), 817 (94% O), 830 (91% O). In a polar crystal these are the transverse frequencies.", "Each element's frequency in cm⁻¹, if one of its atoms moved in every primitive cell, all in step, with the other atoms held, as a root mean square over sites and directions: Ba 83, V 493 and O 443. The root mean square of all the frequencies at Γ, with the three acoustic ones as zero, is 400 cm⁻¹."]}, "run_times": {"this_calculation": ["Our DFT code, revPBE DFPT Γ-point phonons with their ground state (13 atoms, 50 k-points): 7 s on 16 vCPUs (AMD EPYC)."]}}